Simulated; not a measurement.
{"formula": "FeGa2F9", "space_group": "P-3m1", "property": "infrared spectrum", "method": {"name": "r²SCAN+U (U = 2.5 eV on Fe), from the harmonic vibrations at Γ and the Born charges, with those charges from Berry phases, and with the electronic permittivity in HSE06", "program": "dft", "known_error": "In our tests of r²SCAN on 200 measured infrared and Raman lines of 41 crystals, half of the frequencies were within 1.6% and nine in ten within 7%, soft ones worst, but no intensity was compared with a measurement; none of those tests was on a magnet."}, "notes": ["In our tests HSE06's electronic permittivity was 5% below the measured one in MnO, and 7 to 25% below PBEsol+U's in four oxides.", "By symmetry, the optical modes are 3A1g + 4Eg, seen in Raman spectra alone; 5A2u + 7Eu, seen in infrared spectra alone; and 2A1u + A2g, seen in neither.", "Only a few kinds of bond are examined in naming a mode's motion, so it may also stretch others.", "The magnetic order has less symmetry than the atoms, and the modes are averaged over its domains, so any splitting that it causes is left out.", "The lines are at their harmonic, transverse frequencies. Stability away from Γ wasn't calculated. Intensities are areas, averaged over directions and for a mole of the formula as it's written. A relative one has the largest as 100, and is null where symmetry forbids the line. Brackets give the direction of the field that is absorbed. Only the main shares of the kinetic energy are given.", "The remaining notes are on the crystal's structure and ground state.", "In our tests on five chlorides and bromides, the gap in r²SCAN with a U was up to 1.5 eV too narrow. We have tested no fluoride, whose gap may be several eV too narrow.", "r²SCAN+U can choose the wrong magnetic order, or give one to a crystal that really has none."], "structure": {"cell": {"a": 5.366, "c": 6.575}, "sites": [["Fe", "1a", 0, 0, 0], ["Ga", "2d", "1/3", "2/3", 0.3366], ["F", "3f", 0.5, 0, 0.5], ["F", "6i", 0.1688, 0.8312, 0.1704]], "relaxed_in": "r²SCAN+U (U = 2.5 eV on Fe)", "starting_structure": "a calculated one, made by putting other elements into a structure from the Materials Project or the Crystallography Open Database and relaxing it with the learned potential PET-OMat"}, "values": {"infrared_active_lines": 12, "strongest_line_cm-1": 570, "its_intensity_km_per_mol": 1703, "total_intensity_km_per_mol": 4201, "highest_polar_longitudinal_frequency_cm-1": 701, "lines": [{"frequency_cm-1": 52, "symmetry": "A1u", "relative_intensity": null, "raman_active": false, "kinetic_energy": "F 100%"}, {"frequency_cm-1": 64, "symmetry": "Eu (⊥ c)", "relative_intensity": 0, "raman_active": false, "kinetic_energy": "F 99%"}, {"frequency_cm-1": 70, "symmetry": "A2g", "relative_intensity": null, "raman_active": false, "kinetic_energy": "F 100%"}, {"frequency_cm-1": 81, "symmetry": "Eg", "relative_intensity": null, "raman_active": true, "kinetic_energy": "F 98%"}, {"frequency_cm-1": 168, "symmetry": "Eu (⊥ c)", "relative_intensity": 0, "raman_active": false, "kinetic_energy": "F 100%"}, {"frequency_cm-1": 169, "symmetry": "A1u", "relative_intensity": null, "raman_active": false, "kinetic_energy": "F 100%"}, {"frequency_cm-1": 209, "symmetry": "A2u (∥ c)", "relative_intensity": 29, "raman_active": false, "kinetic_energy": "F 65%, Ga 25%"}, {"frequency_cm-1": 209, "symmetry": "Eu (⊥ c)", "relative_intensity": 59, "raman_active": false, "kinetic_energy": "F 65%, Ga 24%"}, {"frequency_cm-1": 249, "symmetry": "A1g", "relative_intensity": null, "raman_active": true, "kinetic_energy": "F 72%, Ga 28%"}, {"frequency_cm-1": 250, "symmetry": "Eg", "relative_intensity": null, "raman_active": true, "kinetic_energy": "F 90%"}, {"frequency_cm-1": 260, "symmetry": "Eu (⊥ c)", "relative_intensity": 0, "raman_active": false, "kinetic_energy": "F 94%"}, {"frequency_cm-1": 261, "symmetry": "A2u (∥ c)", "relative_intensity": 0, "raman_active": false, "kinetic_energy": "F 85%"}, {"frequency_cm-1": 296, "symmetry": "Eg", "relative_intensity": null, "raman_active": true, "kinetic_energy": "Ga 81%, F 19%"}, {"frequency_cm-1": 309, "symmetry": "Eu (⊥ c)", "relative_intensity": 0, "raman_active": false, "kinetic_energy": "Fe 57%, Ga 26%, F 17%"}, {"frequency_cm-1": 319, "symmetry": "A1g", "relative_intensity": null, "raman_active": true, "kinetic_energy": "Ga 67%, F 33%"}, {"frequency_cm-1": 335, "symmetry": "A2u (∥ c)", "relative_intensity": 0, "raman_active": false, "kinetic_energy": "Fe 55%, Ga 24%, F 22%"}, {"frequency_cm-1": 461, "symmetry": "Eu (⊥ c)", "relative_intensity": 6, "raman_active": false, "kinetic_energy": "F 90%", "motion": "stretches Ga–F"}, {"frequency_cm-1": 489, "symmetry": "Eg", "relative_intensity": null, "raman_active": true, "kinetic_energy": "F 93%", "motion": "stretches Ga–F and Fe–F"}, {"frequency_cm-1": 569, "symmetry": "A2u (∥ c)", "relative_intensity": 52, "raman_active": false, "kinetic_energy": "F 89%", "motion": "stretches Ga–F"}, {"frequency_cm-1": 570, "symmetry": "Eu (⊥ c)", "relative_intensity": 100, "raman_active": false, "kinetic_energy": "F 89%", "motion": "stretches Ga–F"}, {"frequency_cm-1": 692, "symmetry": "A1g", "relative_intensity": null, "raman_active": true, "kinetic_energy": "F 95%", "motion": "stretches Ga–F and Fe–F"}, {"frequency_cm-1": 699, "symmetry": "A2u (∥ c)", "relative_intensity": 0, "raman_active": false, "kinetic_energy": "F 94%", "motion": "stretches Ga–F"}]}, "ground_state": {"method": "r²SCAN+U", "program": "dft", "energy_above_hull_meV_per_atom": 28, "magnetic_order": "antiferromagnetic"}, "notes_on_the_results": {"notes": ["The Born charges, as means over directions and each element's atoms, are 3.56 for Fe, 3.43 for Ga and −1.16 for F. A line's dipole needn't follow from the mean Born charges, since their principal values run from −2.24 to −0.65 for F."]}, "run_times": {"this_property": ["r²SCAN+U finite-difference Γ-point phonons with their ground state (24 atoms, 36 k-points, spin-polarised): 5.9 min on 16 vCPUs (Intel Xeon).", "r²SCAN+U single point with Berry-phase polarisation, 22 runs (24 atoms, 5×5×5 k-mesh, spin-polarised): 7 to 91 s each on 16 vCPUs, summing to 19 min.", "HSE06 single point (24 atoms, 12 k-points, spin-polarised): 35 s on 16 vCPUs (Intel Xeon).", "HSE06 DFPT permittivity and Born charges with their ground state (24 atoms, 12 k-points, further k-points of its own for the field's response, spin-polarised): 5.6 min on 32 vCPUs (Intel Xeon).", "Together these used 9.9 vCPU-hours."]}}